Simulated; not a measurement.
{"formula": "CaF2", "space_group": "Fm-3m", "property": "relaxed structure and ground state", "method": {"name": "rVV10", "program": "VASP 6.6.1", "in_general": "The crystal is relaxed with density functional theory in VASP, a plane-wave PAW code, using rVV10, a nonlocal van der Waals functional, with spin. DFT starts from a learned potential's guess (PET-MAD or PET-OMat) where that lies near the starting structure, and from the starting structure too where the guess goes far. A few collinear magnetic orders are tried wherever a moment survives, and the relaxation keeps the starting symmetry unless such an order lowers it. All this is at 0 K, for perfectly ordered crystals, without zero-point energy, spin–orbit coupling or a Hubbard U. VASP gives the energies, forces and stresses, and our own optimiser moves the atoms and the cell, with the stress corrected for the finite cutoff."}, "values": {"volume_Å3_per_atom": 13.64, "density_g_per_cm3": 3.17, "formation_energy_eV_per_atom": -4.128, "band_gap_eV": 6.83, "least_direct_gap_eV": 7.09, "magnetic_order": "none"}, "structure": {"cell": {"a": 5.47}, "sites": [["Ca", "4a", 0, 0, 0], ["F", "8c", 0.25, 0.25, 0.25]], "relaxed_in": "rVV10", "starting_structure": "a measured one from the Crystallography Open Database", "before_relaxation": {"space_group": "Fm-3m", "cell": {"a": 5.463}, "sites": [["Ca", "4a", 0, 0, 0], ["F", "8c", 0.25, 0.25, 0.25]]}}, "measured": ["Measured at 298 K: a = 5.463 Å (Schreyer et al., Journal of Applied Crystallography, 2014; COD 2300449). The relaxed volume is 0.4% larger."], "notes_on_the_results": {"notes": ["Relaxed CaF₂: space group Fm-3m, 3 atoms in the primitive cell, 13.64 Å³ per atom, 3.17 g/cm³", "Neighbours: Ca has 8 F at 2.37 Å [CaF₈ cube]. F has 4 Ca at 2.37 Å. The shortest Ca–Ca distance is 3.87 Å.", "Formation energy: −4.128 eV per atom, from fcc Ca (space group Fm-3m) and F₂ molecules.", "Magnetism: no moments survive from a start with parallel spins.", "Band gap (rVV10): 6.83 eV, indirect, from X to Γ. The least direct gap is 7.09 eV, at Γ."]}, "run_times": {"this_calculation": ["VASP, rVV10 single point, 2 runs (3 atoms): 14 s (5×5×5 k-mesh, spin-polarised, light settings) and 15 s (8×8×8 k-mesh) on 16 vCPUs (AMD EPYC).", "The learned potential PET-OMat, finite-difference Hessian to precondition DFT's relaxation (3 atoms): 10 s on 4 vCPUs (AMD EPYC).", "VASP, rVV10 relaxation (3 atoms, 5×5×5 k-mesh, 3 steps): 1.9 min on 16 vCPUs (AMD EPYC).", "VASP, rVV10 single point with band energies (3 atoms, 6×6×6 k-mesh, bands at 80 k-points): 18 s on 16 vCPUs (AMD EPYC).", "Together these used 43 vCPU-minutes."]}}